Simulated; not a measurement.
{"formula": "FePtAu2", "space_group": "P4mm", "property": "plasma frequency and Fermi velocity", "method": {"name": "r²SCAN", "program": "The DFT code and BoltzTraP2 26.3.1", "known_error": "In our tests on 28 metals, its plasma frequencies missed the measured ones by 13% in the median and were mostly too high, most of all in the magnets Fe and FeSn, at 1.7 and 2.6 times the measured."}, "notes": ["BoltzTraP2 interpolated the bands from 300 irreducible k-points. The sums over the Fermi surface are at 300 K, without spin–orbit coupling. The plasma frequency is Drude's, unscreened. All electrons are taken to have one mean free path λ, which isn't calculated. Correlations that make electrons heavier are left out.", "These are the figures of the magnetic order that is given, and can change much with that order.", "The remaining notes are on the crystal's structure and ground state.", "r²SCAN puts the magnetic metals Cr, Fe and Co too low in energy beside many of their compounds, so one that has been made can seem unstable, most of all where that element is among its competing phases.", "r²SCAN can give a metal moments that are too large, or that the real one lacks, and can choose the wrong order."], "structure": {"cell": {"a": 2.817, "c": 7.94}, "sites": [["Fe", "1a", 0, 0, 0], ["Pt", "1b", 0.5, 0.5, 0.2145], ["Au", "1a", 0, 0, 0.4826], ["Au", "1b", 0.5, 0.5, 0.7606]], "relaxed_in": "r²SCAN", "starting_structure": "a calculated one from the Alexandria database"}, "values": {"plasma_frequency_eV": 6.39, "rms_fermi_velocity_1e5_m_per_s": 6.77, "resistivity_times_mean_free_path_1e-16_ohm_m2": 9.93, "lowest_plasma_frequency_eV": 6.09, "highest_plasma_frequency_eV": 6.53, "resistivity_times_mean_free_path_along_best_axis_1e-16_ohm_m2": 8.74, "resistivity_times_mean_free_path_along_worst_axis_1e-16_ohm_m2": 13.6, "spin_polarisation_of_current_percent": 48}, "ground_state": {"method": "r²SCAN", "program": "dft", "energy_above_hull_meV_per_atom": 87, "magnetic_order": "ferromagnetic"}, "notes_on_the_results": {"notes": ["The plasma frequency is 6.53 eV in the ab plane and 6.09 along c, with a root mean square of 6.39.", "The resistivity times λ is 8.74 × 10⁻¹⁶ Ω m² in the ab plane and 13.6 along c, with a harmonic mean of 9.93.", "The mean plasma frequency is 5.50 eV for the majority spin and 3.25 eV for the minority spin, which add in squares. In these sums the two spins have 0.14 and 0.39 states per eV and atom, with root-mean-square velocities of 11.4 and 4.01 × 10⁵ m/s. With one relaxation time, the current's spin polarisation is 48%, in favour of the majority spin."]}, "run_times": {"this_property": ["r²SCAN single point with band energies, 3 runs (4 atoms, 4,624 k-points, spin-polarised): from 19 s (bands at 126 k-points) to 22 s (bands at 320 k-points) on 16 vCPUs (AMD EPYC), summing to 63 s.", "BoltzTraP2, band interpolation and Boltzmann transport, 2 runs (4 atoms, 11 bands): 29 s (126 irreducible k-points) and 29 s (300 irreducible k-points) on 4 vCPUs (AMD EPYC).", "Together these used 21 vCPU-minutes."]}}